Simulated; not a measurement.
{"reaction": "ZnFCl → ZnCl + F", "what": "Loss of F from chlorofluorozinc as a radical, in the gas", "about": "Each species is calculated as one uncharged molecule in vacuum, in its lowest form found, whatever its form in a real solid, liquid or vapour. Molecules are chosen to fill series, and some have never been made.", "series": ["Loss of F from MFCl as a radical, in the gas", "Loss of X from ZnClX as a radical, in the gas", "Loss of F from ZnFZ as a radical, in the gas"], "method": {"program": "Our DFT code, in Gaussian basis sets, with all electrons and scalar relativity (X2C).", "structures": "Shapes, conformers and spins were searched with the learned potential OrbMol-v2. The lowest few of each spin were then relaxed in PBE0-D3(BJ), which also gave the harmonic vibrations. That used x2c-TZVPPall on C and H, and the energies' basis on other atoms.", "energies": "Single points on those structures, each with a search for lower electronic states, in x2c-TZVPPall (quadruple zeta from K on) with added diffuse functions, and with no counterpoise correction. Open shells are unrestricted, and so is a singlet where that lowers it. Each species has the spin that is lowest in ωB97M-V, which is the main method. ωB97M(2) is a double hybrid.", "CCSD(T)": "On restricted Hartree–Fock orbitals, in x2c-TZVPPall, plus MP2's change on going to x2c-QZVPPall with added diffuse functions. Hf to Hg instead have cc-pwCVTZ-PP and cc-pwCVQZ-PP, with core potentials. The valence is correlated, with any shells just under it, and the rest is frozen. It isn't extrapolated to a complete basis.", "ωB97M-V in PySCF": "A repeat in a second code, PySCF, on the same structures, in def2-TZVPPD, which has core potentials beyond Kr and otherwise no relativity.", "thermal_terms": "An ideal gas at 1 bar, of rigid rotors with PBE0-D3(BJ)'s unscaled harmonic vibrations. The entropy of modes under about 100 cm⁻¹ is damped by Grimme's formula. Only one conformer counts, so entropies and free energies of floppy molecules are rough. All the methods share these terms, and the spin–orbit shift.", "charges_and_bond_orders": "Intrinsic charges and spin populations come from our DFT code's own form of intrinsic atomic orbitals, and bond orders are Wiberg–Mayer indices in similar orbitals.", "spin_orbit_coupling": "Only degenerate radicals' first-order lowering is counted, from their PBE0 orbitals, or for a free atom from our DFT code's built-in PBE atom."}, "check_against_measurements": "On 36 measured main-group bond enthalpies (nearly all to H, halogens or alkyls, and none of them to Ga or In), ωB97M-V is off by a mean of 10 kJ/mol (3.1%), and passes the marks that were set beforehand. Its changes between like molecules are 18% off, and 40 of the 40 clear ones have the right sign. The other methods' mean errors are PBE0-D3(BJ) 4.7% on 39, r²SCAN-D4 5.4% on 39, ωB97M(2) 3.3%, CCSD(T) 3.3% on 38. Cases that the two ωB97M functionals were probably fitted to don't count for those.", "check_of_the_search": "Of 139 random reactions that were searched again, with 2.5 times the effort and other random starts, 0 of 263 species and 2 of 32 saddles came out over 4 kJ/mol lower. The largest fall in a barrier was 41 kJ/mol (13%). The reaction enthalpies moved by a mean of 0.1 kJ/mol (0.04%). That leaves out 1 whose repeat hadn't ended.", "products_less_reactants": {"enthalpy_at_298_K_kJ_per_mol": {"ωB97M-V": 502.6, "PBE0-D3(BJ)": 486.0, "r²SCAN-D4": 498.4, "ωB97M(2)": 502.1, "CCSD(T)": 511.4, "ωB97M-V in PySCF": 498.2}, "agreement": "The 6 values agree on its sign. They span 25 kJ/mol, or 5% of ωB97M-V's.", "its_parts_kJ_per_mol": {"ωB97M-V electronic energy": 507.6, "spin–orbit shift": -1.7, "PBE0-D3(BJ) zero-point energy": -6.3, "heating to 298 K": 2.9}, "PBE0-D3(BJ)_entropy_at_298_K_J_per_mol_K": 134, "ωB97M-V_Gibbs_energy_at_1_bar_kJ_per_mol": {"298 K": 463, "500 K": 435, "700 K": 408}, "D3(BJ)_dispersion's_part_of_PBE0's_value_kJ_per_mol": 0.9}, "the_broken_bond_in_PBE0-D3(BJ)": {"ligand": "F", "distances_Å": {"Zn–F": 1.726}, "bond_order": 0.37, "relaxed_force_constant_N_per_m": 421, "ligand's_intrinsic_charge_e": -0.78, "ligand's_Bader_charge_e": -0.7, "electronic_energy_to_part_the_unrelaxed_fragments_kJ_per_mol": 495, "their_relaxation_afterwards_kJ_per_mol": {"the rest": -5, "the ligand": 0}}, "ceilings_on_the_rate": {"method": "A rough ceiling, as no path was searched: the equilibrium constant, times the rate at which the two products would rejoin if every collision of hard spheres 5 Å across did so, and at most kT/h. A barrier to rejoining, a change of spin or the need to line up makes the real rate lower, perhaps by powers of ten. It's the forward rate alone, in the high-pressure limit, so a small molecule at a reactor's pressure can be far slower, and a surface far faster. The rates aren't checked against measurements, and an error of 10 kJ/mol changes one 8-fold at 300 °C. The methods share their entropies, whose error can be tenfold too, and isn't in the spread.", "200 °C": {"log10_of_the_rate_per_s": {"ωB97M-V": -38.5, "PBE0-D3(BJ)": -36.6, "r²SCAN-D4": -38.0, "ωB97M(2)": -38.4, "CCSD(T)": -39.4}, "spread_across_methods_in_powers_of_ten": 2.8, "in_ωB97M-V": {"set_by": "the products' parting", "ΔH_kJ_per_mol": 503, "log10_of_the_prefactor_of_exp(−ΔH/RT)_per_s": 17.1}}, "300 °C": {"log10_of_the_rate_per_s": {"ωB97M-V": -28.8, "PBE0-D3(BJ)": -27.3, "r²SCAN-D4": -28.4, "ωB97M(2)": -28.8, "CCSD(T)": -29.6}, "spread_across_methods_in_powers_of_ten": 2.3, "in_ωB97M-V": {"set_by": "the products' parting", "ΔH_kJ_per_mol": 503, "log10_of_the_prefactor_of_exp(−ΔH/RT)_per_s": 17.0}}, "400 °C": {"log10_of_the_rate_per_s": {"ωB97M-V": -22.0, "PBE0-D3(BJ)": -20.7, "r²SCAN-D4": -21.7, "ωB97M(2)": -22.0, "CCSD(T)": -22.7}, "spread_across_methods_in_powers_of_ten": 2.0, "in_ωB97M-V": {"set_by": "the products' parting", "ΔH_kJ_per_mol": 503, "log10_of_the_prefactor_of_exp(−ΔH/RT)_per_s": 17.0}}}, "species": [{"species": "ZnFCl", "name": "chlorofluorozinc", "formula": "ClFZn", "spin": "singlet", "starts_relaxed": {"by the learned potential": 8, "by DFT, until clearly higher": 3}, "in_PBE0-D3(BJ)": {"bonds_to_the_centre": [{"ligand": "F", "count": 1, "distances_Å": {"Zn–F": 1.726}, "bond_order": 0.37, "relaxed_force_constant_N_per_m": 421, "ligand's_intrinsic_charge_e": -0.78}, {"ligand": "Cl", "count": 1, "distances_Å": {"Zn–Cl": 2.055}, "bond_order": 0.56, "relaxed_force_constant_N_per_m": 282, "ligand's_intrinsic_charge_e": -0.65}], "angles_degrees": {"Cl–Zn–F": [180]}, "centre's_charge_e": {"intrinsic": 1.44, "Bader": 1.24}, "dipole_moment_D": 0.6, "highest_filled_level_eV": -9.45, "orbital_gap_eV": 7.65, "zero_point_energy_kJ_per_mol": 8.5, "entropy_at_298_K_J_per_mol_K": 269, "strongest_harmonic_infrared_bands_[cm⁻¹,km/mol]": [[140, 49], [426, 7], [716, 95]], "atoms_Å": "Zn 0.000 0.000 0.000; F -1.398 0.462 0.900; Cl 1.665 -0.550 -1.072"}}, {"species": "ZnCl", "name": "zinc monochloride", "formula": "ClZn", "spin": "doublet", "⟨S²⟩_in_ωB97M-V": 0.753, "starts_relaxed": {"by the learned potential": 8, "by DFT, until clearly higher": 1}, "in_PBE0-D3(BJ)": {"bonds_to_the_centre": [{"ligand": "Cl", "count": 1, "distances_Å": {"Zn–Cl": 2.141}, "bond_order": 0.5, "relaxed_force_constant_N_per_m": 191, "ligand's_intrinsic_charge_e": -0.76}], "centre's_charge_e": {"intrinsic": 0.76, "Bader": 0.58}, "centre's_intrinsic_spin_population": 0.76, "dipole_moment_D": 2.68, "highest_filled_level_eV": -6.67, "orbital_gap_eV": 3.07, "zero_point_energy_kJ_per_mol": 2.2, "entropy_at_298_K_J_per_mol_K": 244, "strongest_harmonic_infrared_bands_[cm⁻¹,km/mol]": [[376, 42]], "atoms_Å": "Zn 0.000 0.000 0.000; Cl 0.016 0.738 2.009"}}, {"species": "F", "name": "fluorine atom", "formula": "F", "smiles": "[F]", "spin": "doublet", "⟨S²⟩_in_ωB97M-V": 0.752}], "run_times": ["search over shapes, conformers and spins, with the learned potential OrbMol-v2, 2 runs (2 to 3 atoms): 9 to 15 s each on 4 vCPUs (AMD EPYC).", "PBE0-D3(BJ) relaxations and vibrations, in our DFT code, 3 runs (1 to 3 atoms): 4 to 40 s each on 4 vCPUs (AMD EPYC).", "single points in four functionals, with PBE0's charges and bond orders, in our DFT code, 3 runs (1 to 3 atoms): 3 to 15 s each on 4 vCPUs (AMD EPYC).", "CCSD(T) in a triple-zeta basis, and MP2 in a quadruple-zeta one, in our DFT code, 3 runs (1 to 3 atoms): 4 to 9 s each on 4 vCPUs (AMD EPYC).", "PBE0-D3(BJ) single points of the two unrelaxed fragments, in our DFT code (2 atoms): 6 s on 4 vCPUs (AMD EPYC)."]}